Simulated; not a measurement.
{"formula": "Li4Ra3As4", "space_group": "Immm", "property": "relaxed structure and formation energy", "method": {"name": "r²SCAN+rVV10", "program": "dft", "known_error": "On compounds with a large volume per atom in our tests, it missed measured formation enthalpies by 0.06 eV per atom and volumes by 1.7% on average."}, "notes": ["A learned potential took the relaxation's first steps, and DFT finished it. No distortion of lower symmetry was looked for, except any that an order of spins or orbitals brings, so the crystal may be unstable against one.", "The values with spin–orbit coupling rest on a further run, with no atom moved. All the others leave it out.", "The hull is built from a list of measured and predicted phases of these elements, in the same method. Most of those were relaxed by a learned potential and then loosely by DFT, which in a few left the potential's cell as it was.", "A label such as Ra1 counts that element's sites, in the structure's order.", "The formation energy is relative to bcc Li, bcc Ra and grey As.", "Our list of phases has no other structure of this formula, so none was compared.", "Nearly all the compounds of Ra from which the hull is built are copies of like elements' compounds, so a missing competing phase is likelier than usual.", "Radium has no stable isotope, so this crystal is radioactive."], "caution": "Some of these results are doubtful; see the notes after them.", "structure": {"cell": {"a": 4.808, "b": 7.289, "c": 16.117}, "sites": [["Li", "8l", 0, 0.306, 0.3206], ["Ra", "2a", 0, 0, 0], ["Ra", "4j", 0.5, 0, 0.3689], ["As", "4h", 0, 0.1714, 0.5], ["As", "4i", 0, 0, 0.2129]], "relaxed_in": "r²SCAN+rVV10", "before_relaxation": {"source": "a guess, made by putting other elements into another crystal's structure, with its cell estimated from like compounds, by learned potentials and a fit to DFT's volumes", "space_group": "Immm", "cell": {"a": 4.843, "b": 7.429, "c": 16.377}, "sites": [["Li", "8l", 0, 0.3068, 0.3198], ["Ra", "2a", 0, 0, 0], ["Ra", "4j", 0.5, 0, 0.3701], ["As", "4h", 0, 0.1669, 0.5], ["As", "4i", 0, 0, 0.2129]]}}, "values": {"formation_energy_eV_per_atom": -1.017, "energy_above_hull_meV_per_atom": 11, "cohesive_energy_eV_per_atom": 3.18, "band_gap_eV": 0.36, "gap_is_direct": false, "least_direct_gap_eV": 0.37, "density_g_per_cm3": 5.91, "volume_Å3_per_atom": 25.67, "magnetic_order": "none", "formation_energy_with_spin_orbit_eV_per_atom": -1.02, "band_gap_with_spin_orbit_eV": 0.33, "least_direct_gap_with_spin_orbit_eV": 0.33, "dimensions_of_bonding": 3, "is_polar": false, "nearest_neighbours_Å": {"As–As": 2.5, "Li–As": 2.83, "Li–Ra": 3.37, "Ra–As": 3.39}, "neighbours": {"Li": "4 As (1 at 2.83, 2 at 2.84 and 1 at 3.05 Å), 1 Li at 2.83 Å and 3 Ra at 3.37 Å [LiAs₄ tetrahedron, angles 106 to 116°]", "Ra1": "6 As (4 at 3.39 and 2 at 3.43 Å), 8 Li at 4.02 Å and 4 Ra at 4.21 Å [RaAs₆ octahedron]", "Ra2": "6 Li at 3.37 Å, 8 As (4 at 3.44, 2 at 3.48 and 2 at 3.88 Å) and 3 Ra (2 at 4.21 and 1 at 4.23 Å)", "As1": "1 As at 2.50 Å, 2 Li at 3.05 Å and 6 Ra (2 at 3.39 and 4 at 3.44 Å)", "As2": "6 Li (2 at 2.83 and 4 at 2.84 Å) and 5 Ra (1 at 3.43, 2 at 3.48 and 2 at 3.88 Å)"}, "lowest_mixture_of_other_formulas": [{"formula": "LiRaAs", "space_group": "P6_3/mmc", "share_of_atoms": 0.545, "formation_energy_eV_per_atom": -1.079, "structure_is_by_analogy": true}, {"formula": "Li2RaAs2", "space_group": "I4/mmm", "share_of_atoms": 0.455, "formation_energy_eV_per_atom": -0.967, "structure_is_by_analogy": true}], "energy_above_that_mixture_meV_per_atom": 11}, "notes_on_the_results": {"notes": ["With a gap as narrow as this crystal's, r²SCAN+rVV10 can put the wrong valley lowest, as it does in Ge.", "Through its 4 As, Li shares faces with 3 Ra, edges with 3 Li and 2 Ra, and corners with 10 Li (Li–As–Li 104 to 158°) and 8 Ra. Through its 6 As, Ra1 shares faces with 4 Ra, edges with 8 Li and 2 Ra, and corners with 4 Li and 12 Ra (Ra–As–Ra 136 to 139°). Through its 8 As, Ra2 shares faces with 6 Li and 5 Ra, edges with 6 Ra, and corners with 14 Li and 8 Ra.", "The relaxed crystal is itself among the listed phases, one built by analogy with a form of Li₄Ba₃As₄.", "No moments survive from a start with parallel spins.", "The band gap is indirect, from the zone-boundary point k = (0, 0, 1) to a point near k = (0, 0.5, 0). The least direct gap lies at a point near k = (0, 0.49, 0). Here k is in the reciprocal axes of the conventional cell.", "In r²SCAN+rVV10, a gap as narrow as this crystal's is often half the real one, or less."]}, "run_times": {"relaxation_and_ground_state": ["The learned potential PET-MAD, first guess at the structure, which DFT may not use (11 atoms): 12 s on 4 vCPUs (Intel Xeon).", "r²SCAN+rVV10 single point, 5 runs (11 atoms): from 24 s (48 k-points, light settings) to 1.9 min (45 k-points, spin-polarised) on 4 vCPUs (Intel Xeon), summing to 4.9 min.", "r²SCAN+rVV10 relaxation (11 atoms, 64 k-points, 7 steps): 95 s on 16 vCPUs (Intel Xeon).", "r²SCAN+rVV10 single point with band energies (11 atoms, 96 k-points, bands at 98 k-points): 30 s on 16 vCPUs (Intel Xeon).", "r²SCAN+rVV10 single point with band energies (11 atoms, 96 k-points, bands at 14 k-points): 67 s on 4 vCPUs (Intel Xeon).", "r²SCAN+rVV10+SOC single point with band energies (11 atoms, 48 k-points, bands at 12 k-points): 78 s on 16 vCPUs (Intel Xeon).", "Together these used 79 vCPU-minutes."]}}